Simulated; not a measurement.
{"formula": "Mg3PtZn", "space_group": "Pmmn", "property": "orbital make-up of the electronic states", "method": {"name": "r²SCAN, with Löwdin's projections of the states", "program": "our DFT code", "known_error": "In our tests on 61 crystals, our DFT code and VASP agreed within 0.05 eV on a centre and 1 point on a share nine times in ten, but another choice of orbitals often changes a share by 10 to 60% of itself, and typically moves a centre by 0.1 eV, or by 0.3 for an early metal's d and 0.7 for a metal's p."}, "notes": ["Our DFT code projects the states on free atoms' orbitals, made orthogonal by Löwdin's method, and our own script averages over energy, so counts and shares are approximate.", "A shell's centre is the mean energy of the middle 80% of its filled states, over all its element's atoms, and its marks are the means around their 10% and 90% points. Its count includes its share of the bonds, so a formally empty shell has one too.", "In our tests against measurement (in arXiv:1505.05245 and arXiv:2007.11150), r²SCAN put the d states of Zn and Cd 1.6 to 3.2 eV too high.", "Energies are from the Fermi level, and states are counted down to −12 eV, or −17 for Zn 3d. A shell may have gaps between its marks, so its centre is a mean and needn't be a level. Weight in a distant band can pull a mark far out, and the centre too.", "Densities of states are of both spins, and are converged to about 5%, except beside narrow peaks and in dips. Those at the Fermi level are averaged over about 0.1 eV, so beside a steep edge they take in its tail.", "These states are calculated without spin–orbit coupling, which would split Pt 5d."], "caution": "Some of these results are doubtful; see the notes after them.", "structure": {"origin_choice": 2, "cell": {"a": 4.37, "b": 7.66, "c": 5.5}, "sites": [["Mg", "2a", 0.25, 0.25, 0.242], ["Mg", "4e", 0.25, 0.0564, 0.72], ["Pt", "2b", 0.25, 0.75, 0.4913], ["Zn", "2b", 0.25, 0.75, 0.0361]], "relaxed_in": "r²SCAN", "starting_structure": "a calculated one from the Alexandria database"}, "values": {"filled_shells": {"Pt 5d": {"electrons_per_atom": 9.5, "centre_eV": -3.54, "lower_mark_eV": -4.4, "upper_mark_eV": -2.5}, "Zn 3d": {"electrons_per_atom": 10.0, "centre_eV": -7.56, "lower_mark_eV": -7.7, "upper_mark_eV": -7.4}}, "states_at_the_fermi_level_per_eV_per_atom": 0.39, "mean_states_per_eV_per_atom_in_ranges_from_the_fermi_level": {"−1.5 to 0 eV": 0.35, "−0.3 to 0 eV": 0.44, "0 to 0.3 eV": 0.34, "0 to 1.5 eV": 0.3}, "shares_at_the_fermi_level_percent": {"Pt 5d": 9, "the rest": 91}, "states_at_the_fermi_level_per_eV_per_atom_of_its_element": {"Pt 5d": 0.18, "Zn 3d": 0.008}}, "ground_state": {"method": "r²SCAN", "program": "our DFT code", "energy_above_hull_meV_per_atom": 70, "magnetic_order": "none"}, "notes_on_the_results": {"notes": ["Within 1.5 eV of the Fermi level the density of states, per eV and atom and averaged over about 0.1 eV, is highest (0.44) at −0.20 eV. Within 1.5 eV of the Fermi level it is lowest (0.26) at +1.10 eV.", "The rest of the states lies in shells that aren't named, such as most elements' outer s, or in no orbital, as between the atoms. At the Fermi level it is so large that the named shells are a poor description. Most metals' empty p shells aren't projected on, so their neighbours' counts and shares take in part of that weight."]}, "run_times": {"this_property": ["Our DFT code, r²SCAN single point with density of states (10 atoms, 280 k-points, 1,620-point k-mesh for the density of states): 24 s on 16 vCPUs (AMD EPYC)."]}}